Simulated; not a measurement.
{"formula": "V2O5", "space_group": "Pmmn", "property": "point defect", "of": {"defect": "F on O's site", "site": ["O", "4e", 0.25, 0.1032, 0.4852]}, "method": {"name": "DD-RSH-CAM supercell at one k-point, with the atoms held where r²SCAN+rVV10 left them after a search in PBEsol, and corrected for its size", "program": "Our DFT code for the hybrid's energies, with VASP 6.6.1 for the search and the defect's orbitals, our DFT code for the band gap and the permittivities, and pydefect 0.10.1 for the correction", "known_error": "Seventeen donors' levels were 0.19 eV from measured ones on average, but the six deeper than 0.1 eV were 0.4 off and the worst 1.7. Those checks against measurement, and any on this hybrid's levels in the notes, took its energies from VASP, and weren't repeated with our DFT code's, which are used here."}, "notes": ["Charges from +1 to −1 were calculated, in a supercell of 112 atoms whose images lie 11.0 Å apart. There, at one mean-value k-point, away from Γ, VASP relaxed nine defect structures with PBEsol, and then, with r²SCAN+rVV10, the best at each charge that the defect held. A relaxation stops, often at its first step in the second functional, once it is predicted to gain under 4 meV more in the first or 8 meV in the second, and that gain is counted. One that runs out of steps may have up to 50 meV left. The size correction (after Kumagai and Oba) uses a static permittivity of 5 to 27 by axis. Of three sites it is on the one that is lowest at a charge of +1, by 0.19 and 0.25 eV in PBEsol. Its other charges were started only there, and on another site its levels may differ.", "Only the nearest neighbours are listed, so longer bonds may be left out.", "The remaining notes are on the crystal's structure and ground state.", "A real form can lie above another if it is made at high pressure or temperature. DFT can also misrank two forms, as r²SCAN puts rutile above anatase, and hcp Co above bcc.", "In our tests on thirteen oxides of pentavalent V, the gap in r²SCAN was from 13% narrower than the measured one to 30% wider, and more often wider."], "caution": "Some of these results are doubtful; see the notes after them.", "values": {"host_band_gap_eV": 4.48, "stable_charges": [1, 0], "further_charges_may_be_stable": true, "transition_levels": [{"charges": "+1/0", "above_valence_band_eV": 2.48, "below_conduction_band_eV": 2.0}]}, "structure": {"origin_choice": 2, "cell": {"a": 3.535, "b": 11.563, "c": 4.222}, "sites": [["V", "4e", 0.25, 0.1018, 0.1119], ["O", "2a", 0.25, 0.25, 0.0065], ["O", "4e", 0.25, 0.1032, 0.4852], ["O", "4e", 0.25, 0.5687, 0.9962]], "relaxed_in": "r²SCAN+rVV10", "starting_structure": "a measured one from the Crystallography Open Database"}, "ground_state": {"method": "r²SCAN+rVV10", "program": "our DFT code", "energy_above_hull_meV_per_atom": 13, "magnetic_order": "none"}, "notes_on_the_results": {"notes": ["VASP then ran DD-RSH-CAM on two of the defect's structures and on the perfect cell, with the atoms held. Those are the states that were stable in r²SCAN or might become so, and the hybrid hasn't tested any other charge. The valence-band top is the perfect cell's highest level, moved by r²SCAN's step from its k-point to the true top, and the gap of 4.5 eV is DD-RSH-CAM's by our DFT code. DD-RSH-CAM's share of exact exchange falls from 100% at short range to 19% at long range, which is the inverse of the crystal's electronic permittivity, and is half way between at 0.4 Å. Where a band edge is made of d levels whose shell isn't full, DD-RSH-CAM's gap can be far too wide: by 1 to 3 eV in the monoxides from MnO to NiO (Liu et al., 2020, J. Phys.: Condens. Matter 32, 015502). In our tests it is 0.7 eV too wide in TiO₂, whose shell is empty, and in LiCoO₂, whose cobalt has no moment, it is 6.5 eV where HSE06 gives 4.2. Our DFT code then ran each of VASP's DD-RSH-CAM supercells again, with its own PAW files, starting from VASP's spins, and sought no other spin. The hybrid's energies and forces, the potentials for its size corrections and the perfect cell's levels are all our DFT code's. VASP's runs give only the shapes and heights of the defect's orbitals, which decide whether a state counts, and the atoms' shares of the spin.", "As the Fermi level rises through the gap, the defect's charge goes from +1 to 0. (+1/0) lies 2.48 eV above the valence-band top and 2.00 eV below the conduction-band bottom. No negative state was found to be stable in the gap.", "Counting from the valence-band top, the study from r²SCAN+rVV10's energies, in HSE06's gap of 3.3 eV, has (+1/0) at 2.43 eV. That puts (+1/0) 0.83 eV below HSE06's conduction-band bottom.", "At a charge of +1, it has 1 V at 1.75 Å, where O had 1 V at 1.58 Å. At a charge of 0, with one unpaired electron and 86% of the atoms' spin on one V, it has 1 V at 1.76 Å, where O had 1 V at 1.58 Å.", "At a charge of 0, DD-RSH-CAM leaves a force of 2.8 eV/Å, net of any in the perfect cell, on an atom, so that state might gain up to some tenths of an eV by relaxing.", "At a charge of −1 the extra electrons spread widely from each of the search's usual starting structures that settled in PBEsol, whose conduction band lies too low. So three distorted starting structures were relaxed again at a k-point where that band lies 0.09 eV higher. None gave a settled structure with those electrons localised in the gap. A DX centre isn't ruled out.", "The remaining notes are on the crystal's structure and ground state.", "The crystal's relaxation began in space group Pmn2_1 with 14 atoms in the primitive cell, and ended within 0.03 Å of the higher symmetry of space group Pmmn.", "The crystal lies 13 meV per atom above another structure of this formula, one from our own calculations in space group P4/n."]}, "run_times": {"this_property": ["Our DFT code, r²SCAN DFPT permittivity and Born charges with their ground state (14 atoms, 100 k-points, further k-points of its own for the field's response): 11 s on 16 vCPUs (AMD EPYC).", "Our DFT code, RPA@r²SCAN dielectric matrix at one q-point with its ground state (14 atoms, 4 k-points, 720 empty bands, 150 eV screening cutoff): 14 s on 16 vCPUs (AMD EPYC).", "Our DFT code, DD-RSH-CAM single point (14 atoms, 64 k-points): 45 s on 16 vCPUs (AMD EPYC).", "Our DFT code, DD-RSH-CAM's screened stand-in single point with band energies (14 atoms, 64 k-points, bands at 3 k-points): 68 s on 16 vCPUs (AMD EPYC).", "Our DFT code, r²SCAN single point, 2 runs (14 atoms): 6 s (48 k-points) and 9 s (224 k-points) on 4 vCPUs (AMD EPYC).", "Our DFT code, r²SCAN single point with band energies (14 atoms, 48 k-points, bands at 97 k-points): 7 s on 16 vCPUs (AMD EPYC).", "Our DFT code, r²SCAN single point with band energies, 3 runs (14 atoms): from 8 s (48 k-points, bands at 31 k-points) to 9 s (120 k-points, bands at 4 k-points) on 4 vCPUs (AMD EPYC), summing to 25 s.", "Our DFT code, HSE06 single point with band energies (14 atoms, 64 k-points, bands at 3 k-points): 49 s on 16 vCPUs (AMD EPYC).", "Our DFT code, r²SCAN DFPT Γ-point phonons, permittivity and Born charges with their ground state (14 atoms, 100 k-points, further k-points of its own for the field's response): 31 s on 16 vCPUs (AMD EPYC).", "pydefect, finite-size charge corrections, 9 runs: 2 to 4 s each on 4 vCPUs, summing to 27 s.", "pydefect, finite-size charge corrections: 4 s on 16 vCPUs (AMD EPYC).", "Our DFT code, DD-RSH-CAM single point of a supercell, 3 runs (112 atoms, 1 k-point): from 7.1 min to 46 min (spin-polarised) on 4 vCPUs (Intel Xeon), summing to 76 min.", "Its runs, timed or not, include those on the perfect crystal, and the semilocal search for the defect's structures."]}}